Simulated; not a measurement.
{"formula": "Nb12Zn3Sn", "space_group": "Pmmm", "property": "relaxed structure and formation energy", "method": {"name": "r²SCAN", "program": "dft", "known_error": "On alloys and other crystals with few anions or none in our tests, it missed measured formation enthalpies by 0.05 eV per atom and volumes by 1.5% on average. Its competing phases and elements may have used any of our builds. Put on one zero, their energies agreed within 0.13 meV per atom in nine of ten, but about one magnetic run in fifty ended in another state."}, "notes": ["A learned potential took the relaxation's first steps, and DFT finished it. No distortion of lower symmetry was looked for, except any that an order of spins or orbitals brings, so the crystal may be unstable against one.", "The values with spin–orbit coupling rest on a further run, with no atom moved. All the others leave it out.", "The hull is built from a list of measured and predicted phases of these elements, in the same method. Most of those were relaxed by a learned potential and then loosely by DFT, which in a few left the potential's cell as it was.", "In our tests the cohesive energies of 22 transition metals missed by 0.4 eV per atom on average, and a compound carries its elements' errors in proportion.", "The states at the Fermi level are averaged over about 0.1 eV.", "A label such as Nb1 counts that element's sites, in the structure's order.", "The formation energy is relative to bcc Nb, hcp Zn and grey Sn.", "Our list of phases has no other structure of this formula, so none was compared.", "r²SCAN puts grey tin, the reference for Sn, about 0.1 eV per atom too far below white tin, the metal (against the real difference in Mehl et al., arXiv:2010.07168). So a metal's formation energy can be about 0.1 eV too high for each Sn atom, as our fit to measured intermetallics also finds, with a wide scatter. That changes its energy above the hull only where elemental Sn is a competing phase."], "structure": {"cell": {"a": 5.189, "b": 5.19, "c": 10.385}, "sites": [["Nb", "2m", 0, 0.2548, 0], ["Nb", "2n", 0, 0.2397, 0.5], ["Nb", "2s", 0.5, 0, 0.1211], ["Nb", "2s", 0.5, 0, 0.3681], ["Nb", "4x", 0.2469, 0.5, 0.2437], ["Zn", "1f", 0.5, 0.5, 0], ["Zn", "2q", 0, 0, 0.2507], ["Sn", "1h", 0.5, 0.5, 0.5]], "relaxed_in": "r²SCAN", "before_relaxation": {"source": "a calculated one from the Alexandria database", "space_group": "Pmmm", "cell": {"a": 5.232, "b": 5.235, "c": 10.43}, "sites": [["Nb", "2m", 0, 0.2542, 0], ["Nb", "2n", 0, 0.2428, 0.5], ["Nb", "2s", 0.5, 0, 0.1221], ["Nb", "2s", 0.5, 0, 0.3697], ["Nb", "4x", 0.2472, 0.5, 0.2437], ["Zn", "1f", 0.5, 0.5, 0], ["Zn", "2q", 0, 0, 0.251], ["Sn", "1h", 0.5, 0.5, 0.5]]}}, "values": {"formation_energy_eV_per_atom": -0.06, "energy_above_hull_meV_per_atom": 68, "cohesive_energy_eV_per_atom": 5.36, "band_gap_eV": 0.0, "states_at_fermi_level_per_eV_per_atom": 1.06, "unenhanced_sommerfeld_coefficient_mJ_per_K2_per_mol_of_atoms": 2.49, "density_g_per_cm3": 8.49, "volume_Å3_per_atom": 17.48, "magnetic_order": "none", "formation_energy_with_spin_orbit_eV_per_atom": -0.061, "band_gap_with_spin_orbit_eV": 0.0, "states_at_fermi_level_with_spin_orbit_per_eV_per_atom": 1.06, "dimensions_of_bonding": 3, "is_polar": false, "nearest_neighbours_Å": {"Nb–Nb": 2.49, "Nb–Zn": 2.85, "Nb–Sn": 2.93}, "neighbours": {"Nb1 and Nb3": "10 Nb (2 at 2.52 to 2.65 and 8 at 3.11 to 3.17 Å) and 4 Zn at 2.88 to 2.92 Å", "Nb2 and Nb4": "10 Nb (2 at 2.49 to 2.74 and 8 at 3.18 to 3.25 Å), 2 Zn at 2.87 Å and 2 Sn at 2.93 Å", "Nb5": "10 Nb (2 at 2.56 to 2.63 and 8 at 3.11 to 3.25 Å), 3 Zn (1 at 2.85 and 2 at 2.89 Å) and 1 Sn at 2.97 Å", "Zn1 and Zn2": "12 Nb at 2.85 to 2.92 Å [icosahedron]", "Sn": "12 Nb (8 at 2.93 and 4 at 2.97 Å) [icosahedron]"}, "lowest_mixture_of_other_formulas": [{"formula": "Nb", "share_of_atoms": 0.402}, {"formula": "Nb6Zn7", "space_group": "R-3m", "share_of_atoms": 0.348, "formation_energy_eV_per_atom": -0.204, "structure_is_from": "the Materials Project"}, {"formula": "Nb3Sn", "space_group": "Pm-3n", "share_of_atoms": 0.25, "formation_energy_eV_per_atom": -0.226, "structure_is_from": "the Materials Project"}], "energy_above_that_mixture_meV_per_atom": 68}, "notes_on_the_results": {"notes": ["No lower state came from starting with parallel or opposed spins."]}, "run_times": {"relaxation_and_ground_state": ["The learned potential PET-MAD, first guess at the structure, which DFT may not use (16 atoms): 9 s on 4 vCPUs (AMD EPYC).", "r²SCAN single point, 2 runs (16 atoms): 33 s (144 k-points, light settings) and 53 s (36 k-points, spin-polarised) on 4 vCPUs (Intel Xeon).", "r²SCAN single point, 13 runs (16 atoms): from 13 s to 71 s (both of those: 144 k-points, spin-polarised, light settings) on 16 vCPUs, summing to 5.6 min.", "r²SCAN relaxation (16 atoms, 144 k-points, 7 steps): 60 s on 16 vCPUs (Intel Xeon).", "r²SCAN single point with band energies (16 atoms, 180 k-points, bands at 170 k-points): 31 s on 16 vCPUs (Intel Xeon).", "r²SCAN single point with density of states (16 atoms, 64 k-points, 512-point k-mesh for the density of states): 14 s on 16 vCPUs (Intel Xeon).", "r²SCAN+SOC single point with density of states (16 atoms, 64 k-points, 512-point k-mesh for the density of states): 66 s on 16 vCPUs (Intel Xeon).", "Together these used 2.4 vCPU-hours."]}}